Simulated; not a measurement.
{"formula": "Sr2Ca4As3F2", "space_group": "I4/mmm", "property": "orbital make-up of the electronic states", "method": {"name": "r²SCAN, with Löwdin's projections of the states", "program": "our DFT code", "known_error": "In our tests on 61 crystals, our DFT code and VASP agreed within 0.05 eV on a centre and 1 point on a share nine times in ten, but another choice of orbitals often changes a share by 10 to 60% of itself, and typically moves a centre by 0.1 eV, or by 0.3 for an early metal's d and 0.7 for a metal's p."}, "notes": ["Our DFT code projects the states on free atoms' orbitals, made orthogonal by Löwdin's method, and our own script averages over energy, so counts and shares are approximate.", "A shell's centre is the mean energy of the middle 80% of its filled states, over all its element's atoms, and its marks are the means around their 10% and 90% points. Its count includes its share of the bonds, so a formally empty shell has one too.", "What a shell has below the lowest energy that is counted, as in the 2s bands of N, O and F, is left out, so its count can be short.", "Energies are from the Fermi level, and states are counted down to −12 eV, or −17 for As 4s. A shell may have gaps between its marks, so its centre is a mean and needn't be a level. Weight in a distant band can pull a mark far out, and the centre too.", "Densities of states are of both spins, and are converged to about 5%, except beside narrow peaks and in dips. Those at the Fermi level are averaged over about 0.1 eV, so beside a steep edge they take in its tail.", "The rest of the states lies in shells that aren't named, such as most elements' outer s, or in no orbital, as between the atoms. Most metals' empty p shells aren't projected on, so their neighbours' counts and shares take in part of that weight.", "The empty d shells of Sr and Ca are projected on for the shares, and not for the counts.", "The d shells of Sr and Ca are wide enough to take in part of the neighbours' states, so their weight at the Fermi level can be too high."], "structure": {"cell": {"a": 4.662, "c": 24.109}, "sites": [["Sr", "4e", 0, 0, 0.2993], ["Ca", "8g", 0, 0.5, 0.0771], ["As", "2a", 0, 0, 0], ["As", "4e", 0, 0, 0.1675], ["F", "4e", 0, 0, 0.4047]], "relaxed_in": "r²SCAN", "starting_structure": "a calculated one from the Alexandria database"}, "values": {"filled_shells": {"As 4s": {"electrons_per_atom": 1.8, "centre_eV": -11.41, "lower_mark_eV": -11.8, "upper_mark_eV": -11.0}, "As 4p": {"electrons_per_atom": 5.0, "centre_eV": -3.36, "lower_mark_eV": -4.3, "upper_mark_eV": -2.6}, "F 2p": {"electrons_per_atom": 5.8, "centre_eV": -9.4, "lower_mark_eV": -9.7, "upper_mark_eV": -9.1}}, "states_at_the_fermi_level_per_eV_per_atom": 0.3, "mean_states_per_eV_per_atom_in_ranges_from_the_fermi_level": {"−1.5 to 0 eV": 0.061, "−0.3 to 0 eV": 0.19, "0 to 0.3 eV": 0.59, "0 to 1.5 eV": 0.71}, "shares_at_the_fermi_level_percent": {"Ca 3d": 64, "Sr 4d": 21, "As 4p": 3, "F 2p": 1, "the rest": 10}, "states_at_the_fermi_level_per_eV_per_atom_of_its_element": {"Sr 4d": 0.35, "Ca 3d": 0.53, "As 4s": 0.003, "As 4p": 0.036, "F 2p": 0.017}}, "ground_state": {"method": "r²SCAN", "program": "our DFT code", "energy_above_hull_meV_per_atom": 64, "magnetic_order": "none"}, "notes_on_the_results": {"notes": ["Within 1.5 eV of the Fermi level the density of states, per eV and atom and averaged over about 0.1 eV, is highest (0.98) at the upper end of that range. Unaveraged, it is under 0.002, as in a gap or a very light band, from about −2.19 to −0.69 eV."]}, "run_times": {"this_property": ["Our DFT code, r²SCAN single point with density of states, 2 runs (11 atoms, 8×8×8 k-mesh, 14×14×14 k-mesh for the density of states): 31 to 33 s each on 16 vCPUs (AMD EPYC).", "Of these, the runs added for the analysis of the shells (methods run: r²SCAN) used 8.8 vCPU-minutes.", "Of these, the runs added for the analysis of the Fermi level (methods run: r²SCAN) used 8.3 vCPU-minutes.", "A calculation may also rest on runs that weren't added for it."]}}